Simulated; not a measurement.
{"formula": "KSc2F7", "space_group": "Cmmm", "property": "point defect", "of": {"defect": "S on F's site", "site": ["F", "4i", 0, 0.2968, 0]}, "method": {"name": "r²SCAN supercell at one k-point, searched from several starting structures in PBEsol, corrected for its size, and set against HSE06's band edges", "program": "VASP 6.6.1, with our DFT code for the band edges and the permittivity, and pydefect 0.10.1 for the correction", "known_error": "Twenty-four acceptors' levels were 0.26 eV from measured ones on average, and mostly too deep; formation energies were 0.5 eV off for Schottky and Frenkel pairs, nearly all in halides, and a like calculation of neutral oxygen vacancies was 0.8 eV off."}, "notes": ["The remaining notes are on the crystal's structure and ground state.", "The gap of a halide in r²SCAN is typically 25 to 35% too narrow, by our tests."], "caution": "Some of these results are doubtful; see the notes after them.", "values": {"stable_charges": null, "transition_levels": null, "formation_energy_with_fermi_level_at_valence_band_top_eV": null, "formation_energy_with_fermi_level_in_mid_gap_eV": null}, "structure": {"cell": {"a": 6.525, "b": 10.59, "c": 4.043}, "sites": [["K", "2a", 0, 0, 0], ["Sc", "4j", 0, 0.3068, 0.5], ["F", "2c", 0.5, 0, 0.5], ["F", "4i", 0, 0.2968, 0], ["F", "8q", 0.1893, 0.1444, 0.5]], "relaxed_in": "r²SCAN", "starting_structure": "a calculated one from the Materials Project"}, "ground_state": {"method": "r²SCAN", "program": "our DFT code", "energy_above_hull_meV_per_atom": 0, "magnetic_order": "none"}, "notes_on_the_results": {"notes": ["Charges from +3 to −1 were calculated, in a supercell of 60 atoms whose images lie 10.2 Å apart. There, at one mean-value k-point, away from Γ, VASP relaxed 17 defect structures with PBEsol, and then, with r²SCAN, the best at each charge that the defect held. A relaxation stops, often at its first step in the second functional, once it is predicted to gain under 4 meV more in the first or 8 meV in the second, and that gain is counted. One that runs out of steps may have up to 50 meV left. The size correction (after Kumagai and Oba) uses a static permittivity of 7.5 to 11.6 by axis. Of three sites it is on the one that is lowest at a charge of −1, by 0.14 and 0.34 eV in PBEsol. Its other charges were started only there, and on another site its levels may differ.", "The band edges are HSE06's, by our DFT code, 8.3 eV apart. Aligned by the mean electrostatic potential, HSE06's valence-band top lies 1.03 eV below r²SCAN's, and its conduction-band bottom 0.73 eV above r²SCAN's, whose gap is 6.58 eV with the supercell's settings. Unless it is said below, a deep level stays put while those edges move, so its depth changes by that edge's shift.", "The defect's levels aren't settled, since at a charge of +2 the whole cell rearranged. Started from the same rearrangement, the perfect supercell gains nothing that matters in PBEsol, so the rearrangement is the defect's own, and reaches too far for this cell.", "The study goes on without counting those runs of the defect, so none of the numbers below is settled. As the Fermi level rises through the gap, the defect's charge goes from +3 to +1, then 0, then −1. (+3/+1) lies 2.67 eV above the valence-band top and 5.67 eV below the conduction-band bottom. It takes more than one electron at once (negative U), and there the charge +2 lies 0.73 eV higher. (+1/0) lies 3.42 eV above the valence-band top and 4.92 eV below the conduction-band bottom. (0/−1) lies 4.20 eV above the valence-band top and 4.14 eV below the conduction-band bottom. A missing state could only deepen the acceptor level.", "At a charge of −1, it has 2 Sc at 2.44 Å and 2 K at 3.29 Å, where F had 2 Sc at 2.02 Å, and lies 1.5 Å off the site, and 2 F atoms have moved 0.9 Å away from the defect's site. At a charge of 0, with one unpaired electron and 84% of the atoms' spin on one S, it has 2 Sc at 2.54 Å and 6 F at 2.93 to 3.09 Å, where F had 2 Sc at 2.02 Å and 6 F at 2.94 Å, and lies 1.4 Å off the site, and 2 F atoms have moved 0.9 Å away from the defect's site. At a charge of +1, it has 1 F at 1.67 Å, where F had 2 Sc at 2.02 Å (of which 2 Sc are now 2.52 Å away), and lies 1.3 Å off the site, and one F atom has moved 1.8 Å off its site. At a charge of +3, it has 2 F at 1.57 Å, where F had 2 Sc at 2.02 Å (of which 2 Sc are now 2.60 Å away), and lies 0.4 Å off the site, and 2 F atoms have moved 2.0 to 2.2 Å off their sites.", "Formation energy, not settled: 2.15 eV with the Fermi level in mid-gap (−6.60 eV at the valence-band top and −1.99 eV at the conduction-band bottom), under the conditions of growth that favour the defect most, with chemical potentials, counted from the elements at 0 K, of 0.00 eV for S and −3.84 eV for F, in equilibrium with elemental S, solid KScS₂ and solid KSc₃S₅ (structure by analogy). Where the energy is below zero, the defect would form until it had moved the Fermi level.", "At a charge of −1 the defect can capture a hole from the valence-band top, which frees 4.20 eV. Its luminescence isn't settled, since its levels aren't, so these numbers are only for information. The atoms then move, by 3.6 amu^½ Å in mass-weighted distance, and give 1.37 eV to phonons, so the emission peaks at 2.84 eV. Of that relaxation, 0.66 eV is the correction for the cell's size, mostly for the ions' polarisation beyond it. The motion and its forces are only those within the cell. By the forces that set off that motion, the phonons' mean energy is 48 meV, and so the Huang–Rhys factor is 29. That makes the band 0.60 eV wide at half its height in the cold, and 0.71 eV at 300 K. The two states' parabolas cross 1.5 eV up, which is the classical barrier to capture without light. Any error in HSE06's gap passes into these energies.", "At a charge of +2 at least one starting structure didn't settle, or rearranged the whole cell, and is left out.", "These further numbers aren't settled. Another state at a charge of +2 isn't counted, since the whole cell rearranged. If it is counted, then by r²SCAN's own states, at +3, +2, +1, 0 and −1, the uncounted state at a charge of +2 misses being stable by 0.19 eV.", "No charge more positive than +3 was calculated, though it may reach one, so a level may be missing, and the formation energy too high. Only the nearest neighbours are listed, so longer bonds may be left out."]}, "run_times": {"this_property": ["Our DFT code, r²SCAN single point (10 atoms, 72 k-points): 8 s on 4 vCPUs (Intel Xeon).", "Our DFT code, HSE06 single point with band energies (10 atoms, 45 k-points, bands at 3 k-points): 15 s on 16 vCPUs (Intel Xeon).", "Our DFT code, r²SCAN single point with band energies (10 atoms, 175 k-points, bands at 4 k-points): 14 s on 4 vCPUs (Intel Xeon).", "Our DFT code, r²SCAN DFPT Γ-point phonons, permittivity and Born charges with their ground state (10 atoms, 72 k-points, further k-points of its own for the field's response): 17 s on 16 vCPUs (AMD EPYC).", "pydefect, finite-size charge corrections, 20 runs: 2 to 3 s each on 4 vCPUs, summing to 44 s.", "Its runs, timed or not, include those on the perfect crystal, and any on an element, but not those behind its hull of competing phases."]}}